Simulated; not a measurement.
{"formula": "Cu2HgSiTe2S2", "space_group": "C2", "property": "relaxed structure and formation energy", "method": {"name": "r²SCAN", "program": "dft", "known_error": "On compounds other than oxides and halides in our tests, it missed measured formation enthalpies by 0.06 eV per atom and volumes by 1.6% on average. Its competing phases and elements may have used any of our builds. Put on one zero, their energies agreed within 0.13 meV per atom in nine of ten, but about one magnetic run in fifty ended in another state."}, "notes": ["A learned potential took the relaxation's first steps, and DFT finished it. No distortion of lower symmetry was looked for, except any that an order of spins or orbitals brings, so the crystal may be unstable against one.", "The values with spin–orbit coupling rest on a further run, with no atom moved. All the others leave it out.", "The hull is built from a list of measured and predicted phases of these elements, in the same method. Most of those were relaxed by a learned potential and then loosely by DFT, which in a few left the potential's cell as it was.", "In our tests the cohesive energies of 22 transition metals missed by 0.4 eV per atom on average, and a compound carries its elements' errors in proportion.", "The formation energy is relative to fcc Cu, solid Hg, diamond Si, trigonal Te and orthorhombic S₈.", "Our list of phases has no other structure of this formula, so none was compared.", "r²SCAN puts Cu's and Ag's filled d levels too high, so such a compound's gap is typically 0.6 to 1.1 eV too narrow, and can close."], "caution": "Some of these results are doubtful; see the notes after them.", "structure": {"cell": {"a": 12.314, "b": 5.816, "c": 5.8, "beta": 116.01}, "sites": [["Cu", "4c", 0.2499, 0, 0.3033], ["Hg", "2a", 0, 0.5007, 0], ["Si", "2b", 0, 0.0482, 0.5], ["Te", "4c", 0.1412, 0.7927, 0.861], ["S", "4c", 0.1261, 0.2376, 0.4032]], "relaxed_in": "r²SCAN", "before_relaxation": {"source": "a calculated one from the Open Quantum Materials Database", "space_group": "C2", "cell": {"a": 12.375, "b": 5.857, "c": 5.861, "beta": 116.09}, "sites": [["Cu", "4c", 0.2491, 0, 0.2984], ["Hg", "2a", 0, 0.4875, 0], ["Si", "2b", 0, 0.0445, 0.5], ["Te", "4c", 0.1404, 0.7891, 0.8627], ["S", "4c", 0.1281, 0.2349, 0.4088]]}}, "values": {"formation_energy_eV_per_atom": -0.289, "energy_above_hull_meV_per_atom": 76, "cohesive_energy_eV_per_atom": 3.21, "band_gap_eV": 0.39, "gap_is_direct": true, "least_direct_gap_eV": 0.39, "density_g_per_cm3": 6.01, "volume_Å3_per_atom": 23.33, "magnetic_order": "none", "formation_energy_with_spin_orbit_eV_per_atom": -0.288, "band_gap_with_spin_orbit_eV": 0.35, "least_direct_gap_with_spin_orbit_eV": 0.35, "dimensions_of_bonding": 3, "is_polar": true, "nearest_neighbours_Å": {"Si–S": 2.17, "Cu–S": 2.3, "Si–Te": 2.53, "Hg–S": 2.65}, "neighbours": {"Cu": "2 S at 2.30 and 2.31 Å (121° apart) and 2 Te at 2.59 and 2.61 Å [CuS₂Te₂, with angles of 94 to 121°]", "Hg": "2 S at 2.65 Å and 2 Te at 2.79 Å [HgS₂Te₂ tetrahedron, angles 105 to 114°]", "Si": "2 S at 2.17 Å (119° apart) and 2 Te at 2.53 Å [SiS₂Te₂ tetrahedron, angles 102 to 119°]", "Te": "1 Si at 2.53 Å, 2 Cu at 2.59 and 2.61 Å and 1 Hg at 2.79 Å", "S": "1 Si at 2.17 Å, 2 Cu at 2.30 and 2.31 Å and 1 Hg at 2.65 Å"}, "shortest_distances_of_other_pairs_Å": {"Cu–Cu": 3.7, "Cu–Si": 3.73, "Cu–Hg": 3.86, "Hg–Si": 3.92}, "lowest_mixture_of_other_formulas": [{"formula": "Cu5Si2S7", "space_group": "C2", "share_of_atoms": 0.358, "formation_energy_eV_per_atom": -0.55, "structure_is_by_analogy": true}, {"formula": "HgTe", "space_group": "F-43m", "share_of_atoms": 0.25, "formation_energy_eV_per_atom": -0.2, "structure_is_from": "the Materials Project"}, {"formula": "Cu3SiTe4", "space_group": "I-42m", "share_of_atoms": 0.25, "formation_energy_eV_per_atom": -0.135, "structure_is_from": "Alexandria"}, {"formula": "SiS2", "space_group": "Ibam", "share_of_atoms": 0.106, "formation_energy_eV_per_atom": -0.759, "structure_is_from": "the Materials Project"}, {"formula": "Cu4Si", "space_group": "P2_13", "share_of_atoms": 0.035, "formation_energy_eV_per_atom": -0.081, "structure_is_from": "our own calculations"}], "energy_above_that_mixture_meV_per_atom": 76}, "notes_on_the_results": {"notes": ["With a gap as narrow as this crystal's, r²SCAN can put the wrong valley lowest, as it does in Ge.", "Through its 2 Te and 2 S, Cu shares corners with 4 Cu (Cu–S/Te–Cu 107 to 123°), 4 Hg and 4 Si. Through its 2 Te and 2 S, Hg shares corners with 8 Cu and 4 Si. Through its 2 Te and 2 S, Si shares corners with 8 Cu and 4 Hg.", "The Cu₅Si₂S₇ in the mixture lies 8 meV per atom below a measured form, which is in space group Cc (COD 2107232).", "No moments survive from a start with parallel spins.", "The band gap is direct, at Γ.", "Spin–orbit coupling changes the gap by at most a third, and on average narrows the direct gaps by under a third of the least one, so the bands are taken not to be inverted by it."]}, "run_times": {"relaxation_and_ground_state": ["The learned potential PET-MAD, first guess at the structure, which DFT may not use (8 atoms): 10 s on 4 vCPUs (Intel Xeon).", "r²SCAN single point, 6 runs (8 atoms): from 10 s (72 k-points, light settings) to 46 s (256 k-points) on 4 vCPUs, summing to 2.1 min.", "r²SCAN relaxation (8 atoms, 96 k-points, 6 steps): 11 s on 16 vCPUs (AMD EPYC).", "r²SCAN single point with band energies (8 atoms, 135 k-points, bands at 172 k-points): 14 s on 16 vCPUs (AMD EPYC).", "r²SCAN single point with band energies (8 atoms, 135 k-points, bands at 5 k-points): 15 s on 4 vCPUs (AMD EPYC).", "r²SCAN+SOC single point with band energies, 2 runs (8 atoms, 72 k-points): 13 s (bands at 10 k-points) and 21 s (with a search for the band edges over many further k-points) on 16 vCPUs (AMD EPYC).", "Together these used 26 vCPU-minutes."]}}